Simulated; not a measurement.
{"formula": "Sr3AuZn", "space_group": "Pmmn", "property": "electric field gradients and quadrupole couplings", "method": {"name": "r²SCAN", "program": "dft", "known_error": "These runs use's own PAW data, which differ from the ground state's."}, "notes": ["The gradients are for atoms at rest. Vzz is the tensor's principal value of largest size. A coupling is the size of eQVzz/h, for the isotope's tabulated quadrupole moment Q (Stone, IAEA, INDC(NDS)-0833, 2021). A site's number counts its element's sites in the structure's order.", "Spin–orbit coupling is left out, which can move the gradients at and beside Au. In our tests it moved some heavy elements' by next to nothing, and Bi's in Bi₂Se₃ by over half."], "caution": "Some of these results are doubtful; see the notes after them.", "structure": {"origin_choice": 2, "cell": {"a": 4.385, "b": 11.245, "c": 7.35}, "sites": [["Sr", "2a", 0.25, 0.25, 0.2168], ["Sr", "4e", 0.25, 0.0628, 0.7413], ["Au", "2b", 0.25, 0.75, 0.1019], ["Zn", "2b", 0.25, 0.75, 0.4567]], "relaxed_in": "r²SCAN", "starting_structure": "a calculated one from the Alexandria database"}, "values": {"sites": {"Sr1": {"Vzz_1e21_V_per_m2": 5.78, "asymmetry": 0.11, "isotope": "87Sr", "quadrupole_coupling_size_MHz": 42.6, "highest_NQR_line_MHz": 7.1}, "Sr2": {"Vzz_1e21_V_per_m2": 1.62, "asymmetry": 0.04, "isotope": "87Sr", "quadrupole_coupling_size_MHz": 12.0, "highest_NQR_line_MHz": 1.99}, "Au": {"Vzz_1e21_V_per_m2": 14.3, "asymmetry": 0.57, "Vzz_axis": "along a", "isotope": "197Au", "quadrupole_coupling_size_MHz": 189, "highest_NQR_line_MHz": 99.4}, "Zn": {"Vzz_1e21_V_per_m2": 2.86, "asymmetry": 0.6, "isotope": "67Zn", "quadrupole_coupling_size_MHz": 8.42, "highest_NQR_line_MHz": 2.38}}}, "ground_state": {"method": "r²SCAN", "program": "dft", "energy_above_hull_meV_per_atom": 57, "magnetic_order": "none"}, "notes_on_the_results": {"notes": ["By Löwdin's projections in the DFT code, Au's d orbitals hold 9.71 electrons, and dxy + dx²−y² − (dxz + dyz)/2 − dz² is +0.01, with z along the axis of Vzz. These counts move charge from anions to cations, so they compare only between sites with like neighbours, and to about 0.03 electron. A positive imbalance makes Vzz more positive, but uneven p orbitals, which aren't counted, often outweigh it.", "The gradient at Au is less sure than the known error says. Those of linear gold(I) were 11 to 38% too small, and those of square-planar gold(III) up to 1.9 mm/s off, most of all where the measured one is near zero.", "At Sr1, Sr2 and Zn, a coarser mesh of k-points may change the gradient by up to a quarter, or by 0.04 × 10²¹ V/m² where it is small."]}, "run_times": {"this_property": ["r²SCAN single point with electric field gradients (10 atoms, 1,040 k-points): 93 s on 4 vCPUs (Intel Xeon).", "r²SCAN single point with electric field gradients on a coarser k-mesh as a check (10 atoms, 480 k-points): 94 s on 4 vCPUs (Intel Xeon).", "r²SCAN single point (10 atoms, 240 k-points): 32 s on 4 vCPUs (AMD EPYC).", "Together these used 15 vCPU-minutes."]}}